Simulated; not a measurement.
{"fragment": "SiFI3", "formula": "SiFI3", "face": "IrSi(011)", "about": "Part of a network of reactions for the thermal atomic layer deposition of IrSi on itself. The slab was cut from the crystal at rev-vdW-DF2's lattice (a = 5.556, b = 3.295, c = 6.265 Å), and is 7.4 Å thick, with its lowest 50% of atoms held and Si outermost. In rev-vdW-DF2 it had the lowest surface energy, by only 1 to 3%, of 38 endings of 9 low-index faces that aren't polar, each in its smallest cell, at chemical potentials midway between those of the film's equilibria with its two neighbouring solids. In rev-vdW-DF2's tests of this slab with Cl, CO and an adatom, a finer k-mesh than the energies' moved an energy of adsorption by up to 0.03 eV (1.6%), and more held layers by 0.07 eV (4.1%), where the percentages are of those energies' mean size.", "method": "Plane-wave PAW DFT. rev-vdW-DF2 made the structures and vibrations, from starts that learned potentials proposed, and r²SCAN+rVV10, optB88-vdW and RPBE are single points on those structures. optB88-vdW is close kin to rev-vdW-DF2, so their agreement shows little, and RPBE has no dispersion, so it binds large fragments too weakly. A star marks what is adsorbed. Each fragment is alone in its cell on a clean face, where a film that grows is crowded and rough. Energies are electronic, with no zero-point energy unless they say so. The slab is Ir48Si48, with its lowest 48 atoms held, in a cell of 1.57 nm² by 25 Å, with a dipole correction. Its k-mesh is 2×2 shifted for structures and 2×2 shifted for energies, which are extrapolated from a Gaussian smearing of 0.2 eV. Each energy had a search for lower electronic states. rev-vdW-DF2's also tested for a magnet, and the other methods have spin only where it found one. Free molecules and solids were relaxed in rev-vdW-DF2 too, in cells and meshes of their own, and each method has one cutoff for them and the slab. Atoms count as bonded within 1.22 times the sum of their covalent radii plus 0.1 Å, and hollows of different stacking aren't told apart. Wavenumbers are with the slab held still, so by the reduced mass the stretch of a bond to one of its atoms is too low, by up to about half where that atom is much the lighter.", "search": "The learned potential PET-MAD relaxed 112 starts, which were made by bringing the free molecule down onto the face, so a form that lies behind a barrier isn't among them. It then tried 96 changes to the lowest. Another learned potential relaxed 144 more starts. DFT relaxed 5 of the proposed structures.", "known_errors": ["Against 9 binding energies of H, O and small molecules on Ru, Rh and Ir, derived from measurements, the mean absolute error was 0.33 eV (29% of the mean size) in rev-vdW-DF2, 0.49 (43%) in r²SCAN+rVV10, 0.33 (29%) in optB88-vdW and 0.29 (25%) in RPBE. In rev-vdW-DF2, all of them were too strong. RPBE's error is mostly that of NH₃ and two alkanes, which it binds too weakly or not at all. In rev-vdW-DF2, 7 differences between them of over 0.2 eV (0.61 on average) were 25% off, and 100% had the right sign. So rev-vdW-DF2 missed our pass mark (0.2 eV and 25%, with differences under 50% off and 85% right in sign). Trends between faces are barely tested. No measured case had a halogen, a precursor or a large ligand, or was on Mo or a compound.", "A random 75 early fragments were searched again, about three times as hard and from another seed. In rev-vdW-DF2 that found a state over 0.1 eV lower (3% of a mean formation energy) in 6 of them, by at most 0.8 eV. The larger ones among them had had about 50 to 65 starts on PET-MAD, where later ones have 112."], "first_starts_that_became_something_else_on_PET-MAD": {"SiFI2* + I*": 1}, "adsorption_energy_eV": {"reaction": "SiFI3(g) → SiFI3*", "rev-vdW-DF2": -0.83, "r²SCAN+rVV10": -0.9, "optB88-vdW": -0.91, "RPBE": 0.36, "range": "1.27 eV, 169% of their mean size (0.08 eV without RPBE)", "signs": "differ, but only by RPBE's"}, "formation_energy_eV": {"reaction": "HF(g) + SiH4(g) + 3 HI(g) → SiFI3* + 4 H2(g)", "rev-vdW-DF2": -3.99, "r²SCAN+rVV10": -4.23, "optB88-vdW": -4.18, "RPBE": -2.45, "range": "1.78 eV, 48% of their mean size (0.24 eV without RPBE)", "signs": "agree"}, "desorption": {"about": "Whole, by detailed balance with an ideal gas, assuming that every collision sticks with no barrier, on 15 sites a nm². It may react sooner. The adsorbate's atoms vibrate harmonically on a rigid slab, with imaginary modes and those under 50 cm⁻¹ raised to that, which understates the entropy of what is loosely bound.", "°C": [200, 300, 400], "rev-vdW-DF2_zero_point_change_on_adsorbing_eV": 0.01, "free_energy_of_adsorption_at_10_Pa_eV": {"rev-vdW-DF2": [0.51, 0.77, 1.04], "r²SCAN+rVV10": [0.44, 0.7, 0.96], "optB88-vdW": [0.43, 0.69, 0.95]}, "log10_rate_constant_per_s": {"rev-vdW-DF2": [9.0, 10.4, 11.3], "r²SCAN+rVV10": [8.2, 9.7, 10.7], "optB88-vdW": [8.1, 9.6, 10.6], "range": [0.9, 0.8, 0.7]}, "unbound_at_this_structure_or_too_weakly_bound_for_a_rate_in": ["RPBE"]}, "in_rev-vdW-DF2": {"bonded": "I to 1 Ir", "bonds_to_the_slab_Å": {"I5–Ir(s)": [3.04]}, "own_bonds_Å": {"F1–Si2": 1.6, "Si2–I3": 2.48, "Si2–I4": 2.45, "Si2–I5": 2.49}, "bader_charge_e": 0.1, "bader_charges_e": {"F1": -0.85, "Si2": 1.97, "I3": -0.36, "I4": -0.4, "I5": -0.25}, "work_function_eV": {"clean": 4.95, "with_it": 4.7}, "d_band_centre_of_the_bonded_atoms_when_clean_eV": -2.14, "largest_move_of_a_slab_atom_Å": 0.11, "wavenumbers_cm-1": "10 17 24 26 33 46 67 70 103 150 168 201 369 392 850", "structure_Å": "F1 0.00 0.00 5.20; Si2 -0.30 -0.21 3.64; I3 -2.17 1.31 3.05; I4 -0.93 -2.54 3.27; I5 1.69 0.38 2.26; Ir(s) 0.88 1.36 -0.49"}, "doubts": ["Some of these results are doubtful; see the notes after them."], "notes_on_the_results": {"doubts": ["In DFT 2 of its 5 starts didn't stay whole, and the lowest of those became SiFI2* + I*, so this minimum may be a high and short-lived one, whose energy is no guide to how strongly the face binds it."]}, "run_times": ["a search for a fragment's poses with the learned potential PET-MAD (101 atoms): 608 s on 16 vCPUs (Intel Xeon).", "relaxations with a learned potential, and not DFT (101 atoms): 13 s on one shared H100.", "rev-vdW-DF2 relaxation of a slab, 6 runs (96 to 101 atoms): 55 to 735 s each on 16 vCPUs (AMD EPYC, Intel Xeon).", "rev-vdW-DF2 single point on a slab, with a search for lower electronic states, 3 runs (96 to 101 atoms): 29 to 285 s each on 16 vCPUs (AMD EPYC).", "r²SCAN+rVV10 single point on a slab, with a search for lower electronic states, 2 runs (96 to 101 atoms): 116 to 182 s each on 16 vCPUs (AMD EPYC).", "optB88-vdW single point on a slab, with a search for lower electronic states, 2 runs (96 to 101 atoms): 31 to 131 s each on 16 vCPUs (AMD EPYC, Intel Xeon).", "RPBE single point on a slab, with a search for lower electronic states, 2 runs (96 to 101 atoms): 21 to 111 s each on 16 vCPUs (AMD EPYC, Intel Xeon).", "rev-vdW-DF2 force constants of an adsorbate by finite differences in the DFT code (101 atoms): 753 s on 16 vCPUs (Intel Xeon)."]}